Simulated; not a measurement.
{"formula": "CsRbPbS2", "space_group": "C2/m", "property": "relaxed structure and formation energy", "method": {"name": "r²SCAN+rVV10", "program": "dft"}, "notes": ["A learned potential took the relaxation's first steps, and DFT finished it. No distortion of lower symmetry was looked for, except any that an order of spins or orbitals brings, so the crystal may be unstable against one.", "The values with spin–orbit coupling rest on a further run, with no atom moved. All the others leave it out. In our tests on four compounds of Pb, formation energies lay 0.12 eV per atom below measured enthalpies on average without the coupling, and 0.03 below with it.", "The hull is built from a list of measured and predicted phases of these elements, in the same method. Most of those were relaxed by a learned potential and then loosely by DFT, which in a few left the potential's cell as it was.", "Without spin–orbit coupling, which lowers free atoms of Tl, Pb, Bi and Po, the cohesive energy is too high.", "A label such as S1 counts that element's sites, in the structure's order.", "The formation energy is relative to bcc Cs, bcc Rb, fcc Pb and orthorhombic S₈.", "Our list of phases has no other structure of this formula, so none was compared."], "caution": "Some of these results are doubtful; see the notes after them.", "structure": {"cell": {"a": 16.801, "b": 4.423, "c": 11.296, "beta": 102.09}, "sites": [["Cs", "4i", 0.1298, 0, 0.1194], ["Rb", "4i", 0.1627, 0, 0.5684], ["Pb", "4i", 0.4901, 0, 0.3305], ["S", "4i", 0.0594, 0, 0.8097], ["S", "4i", 0.3555, 0, 0.652]], "relaxed_in": "r²SCAN+rVV10", "before_relaxation": {"source": "a calculated one from the Alexandria database", "space_group": "C2/m", "cell": {"a": 17.641, "b": 4.646, "c": 11.092, "beta": 101.82}, "sites": [["Cs", "4i", 0.1232, 0, 0.1194], ["Rb", "4i", 0.1656, 0, 0.5706], ["Pb", "4i", 0.4957, 0, 0.3336], ["S", "4i", 0.0545, 0, 0.8002], ["S", "4i", 0.3551, 0, 0.6515]]}}, "values": {"formation_energy_eV_per_atom": -0.999, "energy_above_hull_meV_per_atom": 79, "cohesive_energy_eV_per_atom": 3.17, "band_gap_eV": 1.21, "gap_is_direct": false, "least_direct_gap_eV": 1.49, "density_g_per_cm3": 3.96, "volume_Å3_per_atom": 41.04, "magnetic_order": "none", "formation_energy_with_spin_orbit_eV_per_atom": -0.973, "band_gap_with_spin_orbit_eV": 1.17, "least_direct_gap_with_spin_orbit_eV": 1.44, "dimensions_of_bonding": 3, "is_polar": false, "nearest_neighbours_Å": {"Pb–S": 2.56, "Rb–S": 3.18, "Cs–S": 3.37}, "neighbours": {"Cs": "4 S (2 at 3.37, 1 at 3.44 and 1 at 3.45 Å) [CsS₄, all to one side, with angles of 75, 82, 96 and 137°]", "Rb": "4 S (1 at 3.18, 2 at 3.30 and 1 at 3.52 Å) [RbS₄, with angles of 84, 99, 114 and 127°]", "Pb": "3 S (1 at 2.56 and 2 at 2.75 Å) [PbS₃ trigonal pyramid]", "S1": "2 Pb at 2.75 Å (107° apart), 2 Cs at 3.44 and 3.45 Å and 1 Rb at 3.52 Å", "S2": "1 Pb at 2.56 Å, 3 Rb (1 at 3.18 and 2 at 3.30 Å) and 2 Cs at 3.37 Å"}, "shortest_distances_of_other_pairs_Å": {"Rb–Pb": 3.74, "Pb–Pb": 3.77}, "lowest_mixture_of_other_formulas": [{"formula": "Cs6Pb2S5", "space_group": "P-1", "share_of_atoms": 0.433, "formation_energy_eV_per_atom": -1.154, "structure_is_by_analogy": true}, {"formula": "Rb2Pb2S3", "space_group": "C2/c", "share_of_atoms": 0.389, "formation_energy_eV_per_atom": -0.96, "structure_is_from": "OQMD"}, {"formula": "Rb4PbS3", "space_group": "Pbca", "share_of_atoms": 0.178, "formation_energy_eV_per_atom": -1.15, "structure_is_by_analogy": true}], "energy_above_that_mixture_meV_per_atom": 79}, "notes_on_the_results": {"notes": ["Through its 3 S, Pb shares corners with 2 Pb (Pb–S–Pb 107°). That count leaves out Cs and Rb.", "No moments survive from a start with parallel spins.", "The band gap is indirect, from a point near k = (1, 0.2, 0) to the zone-boundary point k = (1, 0, −0.5). The least direct gap lies at a point near k = (1, 0, −0.22). Here k is in the reciprocal axes of the conventional cell.", "Spin–orbit coupling narrows the gap in r²SCAN+rVV10 little, if at all. In our tests on such compounds of Pb, Bi or Po, that gap was typically 20 to 30% narrower than HSE06's, which may itself be too wide."], "on_the_method": {"known_error": "On compounds with a large volume per atom in our tests, it missed measured formation enthalpies by 0.06 eV per atom and volumes by 1.7% on average. Its competing phases and elements may have used any of our builds. Put on one zero, their energies agreed within 0.13 meV per atom in nine of ten, but about one magnetic run in fifty ended in another state."}}, "run_times": {"relaxation_and_ground_state": ["The learned potential PET-MAD, first guess at the structure, which DFT may not use (10 atoms): 11 s on 4 vCPUs (AMD EPYC).", "r²SCAN+rVV10 single point, 2 runs (10 atoms, 25 k-points): 12 s and 21 s (spin-polarised) on 4 vCPUs (Intel Xeon).", "r²SCAN+rVV10 relaxation, 2 runs (10 atoms): 15 s (108 k-points, 2 steps) and 24 s (25 k-points, 10 steps) on 16 vCPUs (Intel Xeon).", "r²SCAN+rVV10 single point with band energies (10 atoms, 25 k-points, bands at 65 k-points): 16 s on 16 vCPUs (Intel Xeon).", "r²SCAN+rVV10 single point with band energies (10 atoms, 25 k-points, bands at 25 k-points): 22 s on 4 vCPUs (Intel Xeon).", "r²SCAN+rVV10+SOC single point with band energies (10 atoms, 25 k-points, bands at 14 k-points): 14 s on 16 vCPUs (Intel Xeon).", "Together these used 23 vCPU-minutes."]}}